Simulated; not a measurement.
{"formula": "La3Rh2In4", "space_group": "P-6", "property": "optical response and colour of a metal", "method": {"name": "r²SCAN", "program": "dft", "known_error": "In our tests on 21 metals, its reflectance near 633 nm missed the measured one by 4 percentage points in the median, but by 19 to 28 in copper, TiN and AuAl₂, and in an earlier test by 38 in VN."}, "notes": ["The spectrum is that of independent particles, without local fields or spin–orbit coupling. The free electrons' damping isn't calculated, but taken as 0.1 eV. The transitions between bands are smeared by 0.1 eV, and their lifetimes, which would smooth peaks and dips, are left out.", "A reflectance is a flat surface's at normal incidence, and the colour is that of its mirror reflection in daylight. They and ε are means over polarisations. The film is free-standing and has that mean ε, and the sunlight is AM1.5G. The sphere is far smaller than the wavelength, and a value for a range is a mean over photon energy.", "r²SCAN misplaces the f levels of La, so the transitions from or to them are unreliable.", "The lowest plasmon is taken as the first energy at which ε₁ rises through zero with an ε₂ under 2, or under 5 if that zero is sharp. The strongest peak of energy loss can lie far higher. Over 8 eV ε₁ often grazes zero, so the plasmon can be many eV wide, and another zero could have counted. Its energy hasn't been tested against measurement."], "values": {"unscreened_plasma_energy_of_free_electrons_eV": 2.78, "least_unscreened_plasma_energy_over_polarisations_eV": 2.16, "polarisation_of_plasmon_and_onset": "along c", "lowest_plasmon_eV": 12.22, "interband_onset_eV": null, "reflectance_percent": {"450 nm": 50, "550 nm": 56, "633 nm": 55, "650 nm": 54}, "permittivity_at_633_nm": {"ε1": 2.3, "ε2": 24}, "interband_ε2": {"0.5 eV": 60, "0.75 eV": 39, "1 eV": 22, "1.25 eV": 24, "1.5 eV": 25, "2 eV": 24, "3 eV": 14, "5 eV": 6.5}, "colour_CIELAB": {"L*": 79, "a*": -1, "b*": 4, "C*": 4}, "sunlight_absorbed_by_an_opaque_piece_percent": 45, "daylight_through_a_10_nm_film_percent": 22, "width_of_hyperbolic_range_eV": 0.0, "absorption_of_a_small_sphere_in_water_um2_per_um3": {"400 to 700 nm": 15, "700 to 1350 nm": 5.2}, "mean_interband_ε2_from_800_to_2500_nm": 31}, "structure": {"cell": {"a": 7.937, "c": 4.111}, "sites": [["La", "3j", 0.0315, 0.4218, 0], ["Rh", "1a", 0, 0, 0], ["Rh", "1d", "1/3", "2/3", 0.5], ["In", "1f", "2/3", "1/3", 0.5], ["In", "3k", 0, 0.7586, 0.5]], "relaxed_in": "r²SCAN", "starting_structure": "a guess, made by putting other elements into a known structure and scaling its cell"}, "ground_state": {"method": "r²SCAN", "program": "dft", "energy_above_hull_meV_per_atom": 10, "magnetic_order": "none"}, "notes_on_the_results": {"notes": ["The free electrons' plasma energy is 2.78 eV (2.2 across c and 3.7 along c). The plasmon is given for light polarised along c, where the crystal conducts best. That polarisation's ε₁ first rises through zero at 1.04 eV, but with an ε₂ of 21 that is too damped to count as a plasmon. The lowest zero that is sharp, or has little loss, is the plasmon at 12.22 eV.", "For light polarised along c, the ε₂ of the transitions between bands is already over 1 at 0.3 eV, the lowest energy that is looked at, so no onset is given. A clear window, in which it stays under 1 just above the plasmon, is looked for only where the plasmon lies under 5 eV.", "At 633 nm, depending on the polarisation, it reflects 54% across c and 58% along c, a contrast of 4 points.", "The absorption of a small sphere of it in water has no strong, clear peak between 0.5 and 5 eV, but rises to 81 μm² per μm³ by 5 eV. The sphere's plasmon needs ε₁ near −3.5 and a small ε₂.", "From 3.31 eV to 3.46 eV, ε₁ is negative for one polarisation and positive for another, and that is the widest of several such stretches. But to count as hyperbolic it has to be larger in size than ε₂ in both, and no such range is 0.05 eV wide. Within that stretch it comes nearest at 3.40 eV, where ε is 0.47 + 12i across c and −0.63 + 10i along c."]}, "run_times": {"this_property": ["r²SCAN single point with independent-particle optics (9 atoms, 396 k-points, 170 bands, k·p interpolation between the k-points): 2.3 min on 4 vCPUs (AMD EPYC)."]}}